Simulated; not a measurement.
{"material": "amorphous Tm₀.₆Ga₀.₄O₁.₅ on InGaAs₂", "family": "amorphous insulators on silicon, germanium and other cubic channels", "design": {"channel": "InGaAs2", "host": "Tm", "guest": "Ga", "share": 0.4, "nitrogen": 0}, "what": "one cell of amorphous Tm₀.₆Ga₀.₄O₁.₅", "formula": "Ga17Tm25O63", "method": "Quenched from the melt with the learned potential PET-MAD, which also gave the vibrations, and relaxed with its cell in r²SCAN (our DFT code). The gap with vibrations is from one snapshot, so its difference from the gap at rest is noisy. A gap is at Γ. It passes over one filled level for every 20 anions, and up to as many empty ones that are spread over fewer than ten atoms. The optical permittivity is from r²SCAN in VASP.", "check_against_measurements": {"summary": "This method failed its check, against internal photoemission from one group on 12 channels and photoemission from seven groups on silicon. Between channels, a change in the insulator's conduction edge over the channel's valence edge was 0.68 eV off (root mean square), where 0.5 was allowed and predicting no change gives 0.70. A change of insulator was 0.69 eV off for electrons, against 0.64, and 0.87 for holes, against 0.92. Without silica, both were about twice as far off as predicting no change. Against internal photoemission, the conduction edges of insulators other than silica lay 0.5 eV too low on silicon, on average, and 0.5 eV too high on germanium. Barriers for holes were 0.7 eV too high on average, and Al₂O₃'s and HfO₂'s on silicon 0.9 to 2.3 eV too high. Nine of the alloy channels weren't compared, SiGe among them. The channel's gap, which the barrier for electrons subtracts, is unchecked, as are the density, the permittivity and the bonds.", "properties": {}}, "known_limit": "Where our DFT code holds a lanthanide's 4f shell in the core, it uses pslibrary's PAW files with an added f projector. That projector was set by agreement with VASP, so a repeat in VASP isn't wholly independent.", "caveats": ["The learned potential treated Tm as Lu. DFT has Tm with its 4f shell in the core, so the edges leave out any 4f levels.", "By our own rule, a cell is partly crystallised if its cations' strongest Bragg peak is over half a perfect crystal's. Glassy ones have 0.15 to 0.4 of it, and some lie between.", "The hybrid's gaps of these glasses can miss those of real films by about 2 eV either way. Silica's is 9.9 eV against a measured 8.9 (Afanas'ev and Stesmans, 2000)."], "quench_ps": 14.1, "partly_crystallised": false, "density_g_cm3": 7.484, "optical_permittivity_zz": 3.548, "gap_ev": {"r2scan": 3.405, "hse06": 4.484, "dielectric_dependent_pbe0": 5.527, "dielectric_dependent_pbe0_with_vibrations": 5.431}, "cations": {"Ga": {"anions_around": 4.471, "median_bond_angstrom": 1.891}, "Tm": {"anions_around": 6.36, "median_bond_angstrom": 2.263}}, "largest_force_left_ev_angstrom": 0.191, "structure_from_learned_potential": {"lattice_angstrom": [[11.25, 0.0, 0.0], [0.0, 11.25, 0.0], [0.0, 0.0, 11.25]], "sites_fractional": [["O", 0.1967, 0.4731, 0.0778], ["O", 0.4754, 0.9204, 0.3252], ["O", 0.0818, 0.7092, 0.9041], ["O", 0.2285, 0.0257, 0.2252], ["O", 0.2922, 0.7807, 0.7585], ["O", 0.6632, 0.7888, 0.5841], ["Tm", 0.2364, 0.1471, 0.9048], ["Tm", 0.7456, 0.4044, 0.6518], ["Tm", 0.8384, 0.495, 0.3521], ["O", 0.6704, 0.495, 0.4841], ["Tm", 0.4831, 0.4495, 0.3996], ["O", 0.1883, 0.2223, 0.0987], ["O", 0.2317, 0.288, 0.7751], ["Tm", 0.4294, 0.722, 0.3559], ["Tm", 0.6471, 0.9122, 0.4232], ["O", 0.1151, 0.5485, 0.6053], ["Ga", 0.732, 0.2657, 0.4415], ["Tm", 0.5748, 0.6111, 0.1117], ["O", 0.8119, 0.1181, 0.4319], ["O", 0.2931, 0.7309, 0.9934], ["Ga", 0.4996, 0.2005, 0.0531], ["Ga", 0.133, 0.7137, 0.2876], ["Tm", 0.6878, 0.8223, 0.7616], ["O", 0.4304, 0.305, 0.1716], ["O", 0.0558, 0.839, 0.362], ["O", 0.8059, 0.3146, 0.8203], ["Ga", 0.6887, 0.6583, 0.4941], ["O", 0.0159, 0.4787, 0.2999], ["O", 0.6968, 0.2164, 0.6116], ["O", 0.9218, 0.3747, 0.0454], ["Ga", 0.3756, 0.9055, 0.681], ["O", 0.8696, 0.3538, 0.5063], ["O", 0.7386, 0.0144, 0.7536], ["O", 0.5144, 0.7945, 0.1147], ["Tm", 0.4333, 0.3615, 0.7874], ["O", 0.879, 0.9224, 0.55], ["Ga", 0.7006, 0.5604, 0.8506], ["O", 0.5952, 0.4574, 0.7636], ["O", 0.9487, 0.1127, 0.6667], ["Ga", 0.6874, 0.3018, 0.9298], ["O", 0.7029, 0.9797, 0.2444], ["O", 0.1153, 0.2604, 0.3458], ["O", 0.4687, 0.5633, 0.2523], ["Tm", 0.9787, 0.317, 0.8785], ["Tm", 0.7779, 0.154, 0.2126], ["Ga", 0.17, 0.6271, 0.0314], ["Ga", 0.3462, 0.404, 0.0656], ["O", 0.3737, 0.2752, 0.9571], ["O", 0.2098, 0.626, 0.3996], ["O", 0.6211, 0.7323, 0.3628], ["Tm", 0.9266, 0.7626, 0.0123], ["O", 0.9367, 0.9463, 0.0315], ["Ga", 0.4895, 0.1645, 0.4898], ["Tm", 0.9775, 0.6436, 0.7433], ["O", 0.5642, 0.0307, 0.5447], ["O", 0.956, 0.1648, 0.1908], ["O", 0.3248, 0.0543, 0.7368], ["O", 0.4377, 0.5194, 0.9915], ["O", 0.1198, 0.3148, 0.5807], ["O", 0.6683, 0.2094, 0.0661], ["O", 0.8446, 0.6046, 0.9452], ["O", 0.0429, 0.1466, 0.9241], ["Tm", 0.29, 0.2127, 0.2757], ["Ga", 0.1823, 0.842, 0.8686], ["O", 0.0641, 0.6928, 0.1401], ["O", 0.3384, 0.8447, 0.5314], ["O", 0.6743, 0.4562, 0.992], ["O", 0.8705, 0.815, 0.8321], ["Tm", 0.561, 0.0926, 0.7289], ["O", 0.4423, 0.2438, 0.6327], ["Ga", 0.5625, 0.9369, 0.1818], ["Tm", 0.9183, 0.0072, 0.851], ["O", 0.3178, 0.366, 0.3987], ["Tm", 0.1485, 0.4449, 0.4334], ["O", 0.0855, 0.9461, 0.7816], ["O", 0.8554, 0.6616, 0.4553], ["O", 0.6016, 0.688, 0.8811], ["Tm", 0.9964, 0.2016, 0.4836], ["Tm", 0.051, 0.3345, 0.1779], ["O", 0.2753, 0.7959, 0.2594], ["O", 0.1288, 0.0456, 0.5245], ["Ga", 0.1686, 0.4318, 0.7111], ["O", 0.0556, 0.7791, 0.6094], ["Tm", 0.0758, 0.055, 0.1075], ["O", 0.5608, 0.2217, 0.8657], ["O", 0.5143, 0.9065, 0.7669], ["O", 0.5706, 0.2666, 0.3979], ["O", 0.0474, 0.4734, 0.8137], ["O", 0.2159, 0.9629, 0.9796], ["Tm", 0.2647, 0.6661, 0.5869], ["Ga", 0.7988, 0.0767, 0.6046], ["Tm", 0.3345, 0.8912, 0.1102], ["Ga", 0.8203, 0.4958, 0.0662], ["O", 0.4671, 0.0428, 0.0902], ["Ga", 0.0354, 0.9526, 0.625], ["Tm", 0.2559, 0.1813, 0.606], ["O", 0.319, 0.5221, 0.7464], ["O", 0.7981, 0.5825, 0.7131], ["O", 0.4249, 0.5998, 0.5048], ["Tm", 0.2429, 0.9469, 0.395], ["Ga", 0.9514, 0.7885, 0.4778], ["O", 0.7753, 0.3254, 0.2897], ["Tm", 0.4115, 0.6536, 0.8613], ["O", 0.76, 0.5785, 0.1899], ["O", 0.3408, 0.1162, 0.4389]]}, "structure_after_r2scan": {"lattice_angstrom": [[11.173, -0.042, -0.287], [-0.042, 10.799, -0.107], [-0.287, -0.107, 11.809]], "sites_fractional": [["O", 0.1622, 0.4619, 0.9769], ["O", 0.476, 0.8518, 0.3105], ["O", 0.0718, 0.7155, 0.8751], ["O", 0.2042, 0.0225, 0.2267], ["O", 0.3166, 0.8044, 0.7793], ["O", 0.5897, 0.7821, 0.575], ["Tm", 0.2397, 0.1307, 0.8576], ["Tm", 0.8017, 0.41, 0.6601], ["Tm", 0.819, 0.5415, 0.3635], ["O", 0.6858, 0.453, 0.4962], ["Tm", 0.4931, 0.4062, 0.4251], ["O", 0.1569, 0.2813, 0.1321], ["O", 0.2699, 0.3161, 0.7702], ["Tm", 0.3929, 0.685, 0.3794], ["Tm", 0.6548, 0.8661, 0.4168], ["O", 0.1444, 0.5702, 0.6623], ["Ga", 0.7541, 0.2918, 0.4431], ["Tm", 0.5456, 0.556, 0.139], ["O", 0.8322, 0.1315, 0.4201], ["O", 0.2686, 0.7406, 0.9973], ["Ga", 0.4744, 0.1795, 0.0879], ["Ga", 0.0864, 0.6956, 0.2605], ["Tm", 0.6807, 0.844, 0.7238], ["O", 0.3994, 0.2963, 0.1819], ["O", 0.0413, 0.8284, 0.3528], ["O", 0.8262, 0.2367, 0.8892], ["Ga", 0.6362, 0.6217, 0.5448], ["O", 0.0154, 0.5454, 0.3011], ["O", 0.7452, 0.2318, 0.6014], ["O", 0.9192, 0.4253, 0.0701], ["Ga", 0.3809, 0.9203, 0.6731], ["O", 0.9069, 0.3831, 0.5023], ["O", 0.7559, 0.0284, 0.7236], ["O", 0.507, 0.7504, 0.0909], ["Tm", 0.4485, 0.3893, 0.85], ["O", 0.8274, 0.8914, 0.5158], ["Ga", 0.6919, 0.5846, 0.8211], ["O", 0.6443, 0.4314, 0.7715], ["O", 0.9634, 0.0939, 0.6429], ["Ga", 0.6854, 0.2713, 0.9562], ["O", 0.6964, 0.9501, 0.2464], ["O", 0.0991, 0.2917, 0.3615], ["O", 0.4682, 0.5362, 0.2916], ["Tm", 0.9864, 0.3522, 0.9245], ["Tm", 0.7585, 0.1434, 0.2354], ["Ga", 0.1451, 0.6264, 0.9998], ["Ga", 0.2878, 0.3669, 0.0603], ["O", 0.3608, 0.2383, 0.9733], ["O", 0.2385, 0.6118, 0.4563], ["O", 0.6926, 0.6752, 0.4051], ["Tm", 0.9159, 0.7788, 0.9689], ["O", 0.9426, 0.9672, 0.9968], ["Ga", 0.515, 0.1314, 0.4555], ["Tm", 0.9719, 0.6799, 0.7023], ["O", 0.6229, 0.028, 0.5222], ["O", 0.9306, 0.1619, 0.175], ["O", 0.2873, 0.0605, 0.6905], ["O", 0.4065, 0.4968, 0.0077], ["O", 0.1303, 0.3257, 0.5861], ["O", 0.6404, 0.1906, 0.0885], ["O", 0.8179, 0.6046, 0.9305], ["O", 0.069, 0.1789, 0.915], ["Tm", 0.2632, 0.2208, 0.2896], ["Ga", 0.1902, 0.8494, 0.8754], ["O", 0.0448, 0.6983, 0.1037], ["O", 0.3341, 0.8362, 0.539], ["O", 0.6469, 0.4333, 0.0097], ["O", 0.8722, 0.8268, 0.798], ["Tm", 0.6015, 0.1444, 0.7054], ["O", 0.4833, 0.2379, 0.5826], ["Ga", 0.5596, 0.889, 0.1783], ["Tm", 0.919, 0.048, 0.8306], ["O", 0.3217, 0.3373, 0.4291], ["Tm", 0.095, 0.491, 0.4734], ["O", 0.1052, 0.9721, 0.7947], ["O", 0.9412, 0.6323, 0.5075], ["O", 0.6064, 0.7233, 0.8502], ["Tm", 0.0035, 0.2064, 0.489], ["Tm", 0.989, 0.3465, 0.221], ["O", 0.2451, 0.7578, 0.2639], ["O", 0.1435, 0.0613, 0.5028], ["Ga", 0.1413, 0.4142, 0.7211], ["O", 0.0632, 0.8237, 0.6062], ["Tm", 0.0728, 0.0836, 0.0864], ["O", 0.5577, 0.2221, 0.8616], ["O", 0.5232, 0.965, 0.7387], ["O", 0.6018, 0.2367, 0.3674], ["O", 0.9782, 0.4389, 0.7616], ["O", 0.2248, 0.9793, 0.9868], ["Tm", 0.3168, 0.6505, 0.6285], ["Ga", 0.8013, 0.0586, 0.569], ["Tm", 0.3083, 0.8838, 0.1322], ["Ga", 0.7876, 0.5168, 0.0605], ["O", 0.4572, 0.0123, 0.1179], ["Ga", 0.0975, 0.9875, 0.6383], ["Tm", 0.2909, 0.2151, 0.5686], ["O", 0.4004, 0.5602, 0.7747], ["O", 0.7654, 0.6209, 0.6781], ["O", 0.4707, 0.5728, 0.5286], ["Tm", 0.2277, 0.9291, 0.3949], ["Ga", 0.9582, 0.7998, 0.4786], ["O", 0.8057, 0.3459, 0.2952], ["Tm", 0.4288, 0.6909, 0.9063], ["O", 0.7374, 0.5891, 0.1883], ["O", 0.3591, 0.0886, 0.4154]]}, "run_times": ["r²SCAN and HSE06 on the channel's crystal in our DFT code (8 atoms): 279 s on 16 vCPUs (AMD EPYC).", "melt, quench and vibrations of the glass with PET-MAD, 6 runs (105 atoms): 3,991 to 8,669 s each on 4 vCPUs (AMD EPYC).", "r²SCAN relaxation of the glass in our DFT code, 6 runs (105 atoms): 223 to 891 s each on 16 vCPUs (AMD EPYC, Intel Xeon).", "levels of the glass in our DFT code, once with HSE06 and twice with dielectric-dependent PBE0, 6 runs (105 atoms): 265 to 707 s each on 16 vCPUs (AMD EPYC, Intel Xeon).", "melt and quench of the insulator on the channel with PET-MAD, 10 runs (250 atoms): 590 to 1,364 s each on 16 vCPUs (AMD EPYC, Intel Xeon).", "r²SCAN relaxation of the stack in our DFT code, 10 runs (250 atoms): 371 to 1,033 s each on 16 vCPUs (AMD EPYC, Intel Xeon)."]}